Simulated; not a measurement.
{"material": "amorphous SiO₂/largely crystalline HfO₂ with an oxide layer of 75% Tc and 25% Ba", "family": "dipole layers between amorphous silica and largely crystalline hafnia", "design": {"dopant": "Tc", "codopant": "Ba", "share": 25}, "added_cations_1e14_per_cm2": {"Ba": 1.81, "Tc": 5.44}, "method": "Learned potentials made this structure. NEP89 quenched the two films, and PET-MAD relaxed them, and then, with every mass set to 25 u, melted the middle of the stack at 5000 K, held it at 3200 K for 4.5 ps, cooled it to 1400 K in 9 ps and then to 100 K, and relaxed it. r²SCAN at 500 eV (PAW, Γ point, dipole correction) then relaxed it for up to 12 steps, towards 0.12 eV/Å. Atoms tagged 0 stayed where the potentials put them, and those tagged 2 moved as one body. The undoped stacks' and crystalline oxides' values were calculated beforehand in the DFT code, with the same PAW files. A threshold shift is the vacuum step of a blank, which is the same stack with a layer of HfO₂, less this stack's. In trials with Tc alone, no chain of bonds joined the silica to the hafnia in 8 of 11 cells. The shift of such a cell is that of two separate faces with the oxide between them, and not of a bonded gate stack.", "check_against_measurements": "This method missed its check: for six elements, differences between mean shifts were 0.32 V off, where 0.25 was allowed and predicting no change gives 0.44. That supports a large change's direction, and not its size. The other quantities are unchecked. No measured shift was compared for Ba. No measured shift was compared for Tc.", "limits": "There is no silicon channel, gate metal or fixed charge, and the layer was put at the interface by hand. The potentials have no explicit long-range electrostatics. PET-MAD's energies favour large dipoles more than r²SCAN's do, so it probably exaggerates differences between layers. The slab's free faces can set its gap. The melt's height is fixed by an assumed volume for each oxide, which the added thickness mostly repeats.", "note": "This is one small glass. Its step scatters from glass to glass by 0.6 to 1.2 V, depending on the layer, so only the mean of many is a prediction. A state's shares are as the DFT code divides it among the atoms, and another division would give other shares.", "zero_of_the_shifts": "The blank only adds HfO₂ to HfO₂, which should shift nothing, yet its vacuum step lies 0.26 ± 0.05 V from that of the stack with no layer, for an unknown cause. So the zero of these shifts is unsure by about that much, and those from the blank were mostly more negative than the measured ones.", "r2SCAN": {"vacuum_step_hafnia_less_silica_eV": -1.451, "slab_gap_eV": 0.639, "highest_filled_state_shares": {"O": 0.93, "Si": 0.04, "Hf": 0.01, "Tc": 0.01, "Ba": 0.01}, "lowest_empty_state_shares": {"O": 0.46, "Si": 0.0, "Hf": 0.03, "Tc": 0.5, "Ba": 0.0}, "threshold_shift_V": -0.326, "largest_force_left_eV_per_angstrom": 0.106, "dopants": {"Ba": {"effective_coordination_number": 5.05, "oxygen_bond_angstrom": 2.656, "share_of_its_oxygens_on_Si": 0.46, "share_of_its_oxygens_on_Hf": 0.23}, "Tc": {"effective_coordination_number": 4.03, "oxygen_bond_angstrom": 1.732, "share_of_its_oxygens_on_Si": 0.12, "share_of_its_oxygens_on_Hf": 0.5}}, "Si_O_Si_bridges": 45, "oxygens_on_one_Si": 6, "O_O_bonds": 0}, "structure_from_the_learned_potentials": {"cell_angstrom": [10.5, 10.5, 32.0], "elements": "O O Si O Si Si Si O O O O Si O O O O O O O Si O Si O Si O Si Si O O Si O Si O O O O O Si O O Si O Si Si O O Si O O O O Si Si O O O Si O Si O O O O O O O O Si O Si Si O O O O O Hf O O Hf Hf Hf O O Hf O O O O O Hf O O Hf Hf Hf Hf O O O O O Hf O Hf O O O Hf O O O O O O O Hf Hf Hf Hf Hf O Hf Hf O O O O O O Hf O O Hf O O O Hf O O Hf O O O O O O O O O O Tc O O Tc O O O Ba Ba O O O Tc Tc Tc O O O Tc O O O O O", "tags": "1010111001001001011010101001001001000011101110100000010011100111011000101121211111112112222112121211112112212112222211111121211111112111122111111111111111111111111111111111111", "positions_angstrom": [[3.493, 1.381, 10.024], [4.858, 1.587, 7.624], [4.875, 6.73, 9.521], [4.294, 5.002, 6.702], [9.372, 2.786, 12.285], [2.846, 1.694, 11.493], [1.172, 9.88, 12.731], [9.667, 4.363, 6.106], [8.791, 8.791, 8.25], [0.17, 2.724, 13.136], [9.619, 6.216, 7.77], [8.195, 3.984, 6.727], [3.948, 5.64, 10.345], [8.882, 0.385, 5.155], [7.023, 5.058, 6.371], [9.565, 3.258, 10.698], [2.601, 3.229, 5.89], [3.867, 1.248, 12.711], [7.154, 2.432, 10.174], [2.325, 1.642, 5.991], [0.783, 8.431, 12.04], [7.65, 1.052, 6.001], [0.095, 10.308, 13.808], [9.894, 7.629, 8.506], [1.584, 0.649, 11.683], [5.708, 5.776, 6.959], [1.197, 8.036, 6.23], [9.527, 6.306, 12.309], [0.794, 8.129, 7.828], [0.125, 5.529, 6.676], [5.623, 7.807, 10.443], [8.999, 10.402, 8.256], [2.305, 1.253, 7.594], [3.767, 5.394, 12.843], [0.942, 1.291, 5.249], [7.701, 0.554, 7.553], [5.988, 5.991, 8.547], [3.509, 1.893, 8.501], [6.566, 10.412, 10.658], [7.556, 8.548, 12.188], [2.897, 5.011, 11.434], [0.524, 9.231, 5.378], [6.257, 8.97, 11.426], [4.067, 10.223, 13.365], [8.364, 3.973, 12.896], [8.339, 3.732, 8.324], [0.279, 6.996, 11.497], [3.242, 3.494, 8.511], [4.696, 9.592, 7.067], [5.389, 7.23, 6.297], [7.774, 2.646, 5.948], [4.857, 0.524, 6.366], [4.173, 8.086, 6.975], [7.76, 5.095, 10.607], [3.883, 7.493, 8.469], [3.593, 0.827, 5.382], [8.19, 3.667, 9.911], [2.594, 9.58, 13.496], [8.194, 5.404, 12.158], [1.544, 5.079, 7.336], [6.196, 0.616, 5.468], [8.436, 1.381, 12.156], [2.704, 3.379, 11.498], [10.176, 7.285, 10.036], [0.556, 6.672, 5.61], [9.005, 0.474, 9.761], [1.527, 5.888, 11.466], [10.387, 0.167, 5.735], [2.803, 8.039, 6.114], [2.924, 4.26, 7.106], [7.757, 1.0, 10.694], [10.269, 0.291, 7.346], [10.034, 5.972, 21.092], [8.536, 0.946, 24.064], [6.13, 4.451, 25.021], [3.212, 0.888, 22.235], [1.855, 6.197, 25.998], [5.063, 6.206, 23.541], [9.394, 6.182, 17.598], [9.528, 9.829, 18.963], [1.635, 6.277, 22.174], [10.458, 6.621, 19.209], [0.924, 4.762, 18.991], [8.485, 7.968, 24.067], [9.54, 0.949, 25.776], [6.316, 7.723, 18.244], [2.589, 2.688, 24.114], [6.128, 0.95, 25.028], [8.326, 2.698, 26.122], [3.184, 7.949, 25.959], [7.018, 6.203, 24.403], [2.47, 9.855, 20.2], [0.505, 8.596, 18.424], [1.855, 9.694, 26.002], [4.079, 7.95, 24.086], [7.018, 2.7, 24.403], [1.566, 2.845, 22.32], [8.324, 6.193, 26.118], [7.9, 6.151, 22.476], [8.899, 7.961, 19.877], [10.163, 9.941, 21.022], [0.384, 7.985, 22.622], [9.542, 4.449, 25.763], [0.018, 0.955, 18.387], [3.628, 1.034, 20.27], [3.18, 0.947, 25.949], [0.103, 2.691, 25.06], [5.308, 9.867, 19.922], [7.018, 9.701, 24.406], [8.501, 4.351, 24.057], [2.557, 6.218, 24.124], [8.324, 9.695, 26.129], [0.102, 6.196, 25.062], [0.102, 9.695, 25.071], [6.128, 7.951, 25.03], [0.815, 4.444, 26.836], [4.068, 4.473, 24.049], [4.133, 0.944, 24.128], [2.427, 8.349, 18.756], [9.018, 4.431, 22.091], [7.962, 7.382, 16.964], [0.611, 0.994, 22.75], [9.54, 7.949, 25.772], [8.941, 7.925, 21.964], [3.182, 4.451, 25.948], [2.961, 7.985, 22.338], [1.691, 7.122, 20.279], [2.544, 9.746, 24.115], [4.104, 7.353, 19.669], [6.046, 0.426, 16.888], [0.44, 2.721, 19.147], [5.083, 9.699, 23.556], [0.815, 0.949, 26.845], [9.137, 0.92, 22.105], [1.982, 6.587, 17.725], [10.096, 4.411, 15.708], [6.42, 7.637, 21.128], [1.854, 2.696, 25.996], [0.814, 7.943, 26.843], [3.634, 1.678, 15.849], [1.609, 9.644, 22.189], [2.922, 4.523, 22.214], [8.475, 9.262, 17.398], [5.063, 2.712, 23.564], [6.532, 2.582, 18.361], [9.168, 3.443, 18.215], [7.898, 9.719, 22.382], [6.749, 5.962, 12.86], [4.727, 10.159, 14.848], [5.448, 2.113, 20.718], [7.564, 4.1, 20.31], [2.364, 4.779, 17.524], [3.952, 1.123, 18.294], [8.096, 1.105, 20.073], [5.305, 5.409, 13.785], [2.571, 4.812, 15.845], [2.143, 2.382, 20.328], [5.582, 3.87, 14.341], [8.091, 9.872, 14.261], [0.968, 1.86, 15.186], [3.874, 4.625, 18.23], [1.711, 3.053, 17.524], [7.367, 5.045, 16.456], [8.713, 3.961, 16.572], [5.611, 8.177, 19.766], [4.38, 0.369, 16.659], [4.998, 9.332, 12.415], [7.856, 7.562, 15.152], [8.286, 2.499, 15.814], [6.975, 2.508, 19.965], [7.798, 2.607, 22.365], [5.104, 6.421, 15.089], [3.488, 9.355, 17.256], [10.115, 2.769, 21.065], [0.454, 4.464, 22.817]]}, "structure_after_r2SCAN": {"cell_angstrom": [10.5, 10.5, 32.0], "elements": "O O Si O Si Si Si O O O O Si O O O O O O O Si O Si O Si O Si Si O O Si O Si O O O O O Si O O Si O Si Si O O Si O O O O Si Si O O O Si O Si O O O O O O O O Si O Si Si O O O O O Hf O O Hf Hf Hf O O Hf O O O O O Hf O O Hf Hf Hf Hf O O O O O Hf O Hf O O O Hf O O O O O O O Hf Hf Hf Hf Hf O Hf Hf O O O O O O Hf O O Hf O O O Hf O O Hf O O O O O O O O O O Tc O O Tc O O O Ba Ba O O O Tc Tc Tc O O O Tc O O O O O", "tags": "1010111001001001011010101001001001000011101110100000010011100111011000101121211111112112222112121211112112212112222211111121211111112111122111111111111111111111111111111111111", "positions_angstrom": [[3.528, 1.391, 10.023], [4.858, 1.587, 7.624], [4.898, 6.748, 9.504], [4.294, 5.002, 6.702], [9.454, 2.77, 12.284], [2.906, 1.727, 11.488], [1.245, 9.899, 12.738], [9.667, 4.363, 6.106], [8.791, 8.791, 8.25], [0.244, 2.656, 13.144], [9.619, 6.216, 7.77], [8.195, 3.984, 6.727], [4.003, 5.651, 10.344], [8.882, 0.385, 5.155], [7.023, 5.058, 6.371], [9.625, 3.231, 10.689], [2.601, 3.229, 5.89], [3.945, 1.317, 12.697], [7.187, 2.46, 10.205], [2.325, 1.642, 5.991], [0.969, 8.432, 12.04], [7.65, 1.052, 6.001], [0.095, 10.295, 13.744], [9.894, 7.629, 8.506], [1.672, 0.648, 11.687], [5.708, 5.776, 6.959], [1.197, 8.036, 6.23], [9.614, 6.364, 12.305], [0.794, 8.129, 7.828], [0.125, 5.529, 6.676], [5.69, 7.818, 10.389], [8.999, 10.402, 8.256], [2.305, 1.253, 7.594], [3.921, 5.39, 12.832], [0.942, 1.291, 5.249], [7.701, 0.554, 7.553], [5.988, 5.991, 8.547], [3.509, 1.893, 8.501], [6.578, 10.445, 10.695], [7.351, 8.594, 12.346], [2.979, 5.028, 11.441], [0.524, 9.231, 5.378], [6.165, 9.007, 11.414], [4.118, 10.278, 13.305], [8.496, 4.002, 12.893], [8.339, 3.732, 8.324], [0.382, 7.025, 11.488], [3.242, 3.494, 8.511], [4.696, 9.592, 7.067], [5.389, 7.23, 6.297], [7.774, 2.646, 5.948], [4.857, 0.524, 6.366], [4.173, 8.086, 6.975], [7.876, 5.112, 10.596], [3.883, 7.493, 8.469], [3.593, 0.827, 5.382], [8.248, 3.667, 9.909], [2.616, 9.773, 13.666], [8.319, 5.418, 12.137], [1.544, 5.079, 7.336], [6.196, 0.616, 5.468], [8.476, 1.399, 12.16], [2.761, 3.407, 11.505], [10.24, 7.327, 10.042], [0.556, 6.672, 5.61], [9.009, 0.472, 9.764], [1.607, 5.897, 11.486], [10.387, 0.167, 5.735], [2.803, 8.039, 6.114], [2.924, 4.26, 7.106], [7.778, 1.016, 10.706], [10.269, 0.291, 7.346], [10.78, 6.054, 20.91], [9.288, 1.064, 23.887], [6.886, 4.551, 24.846], [3.981, 1.014, 22.059], [2.612, 6.297, 25.823], [5.828, 6.309, 23.362], [10.208, 6.336, 17.399], [10.332, 9.943, 18.79], [2.414, 6.372, 22.012], [11.227, 6.72, 19.038], [1.717, 4.869, 18.815], [9.229, 8.051, 23.892], [10.297, 1.049, 25.601], [7.085, 7.956, 18.168], [3.362, 2.796, 23.943], [6.885, 1.051, 24.853], [9.083, 2.798, 25.947], [3.941, 8.049, 25.784], [7.774, 6.303, 24.228], [3.258, 9.963, 20.03], [1.294, 8.712, 18.231], [2.612, 9.795, 25.826], [4.842, 8.054, 23.925], [7.775, 2.8, 24.228], [2.334, 2.953, 22.154], [9.081, 6.293, 25.943], [8.643, 6.231, 22.296], [9.698, 8.083, 19.715], [10.99, 10.101, 20.818], [1.129, 8.089, 22.433], [10.299, 4.549, 25.588], [0.76, 1.1, 18.163], [4.382, 1.155, 20.117], [3.937, 1.047, 25.774], [0.86, 2.791, 24.884], [6.066, 10.072, 19.816], [7.775, 9.801, 24.231], [9.255, 4.439, 23.877], [3.328, 6.315, 23.952], [9.08, 9.795, 25.954], [0.859, 6.296, 24.887], [0.859, 9.795, 24.896], [6.884, 8.051, 24.855], [1.572, 4.544, 26.66], [4.836, 4.573, 23.885], [4.897, 1.045, 23.965], [3.195, 8.434, 18.61], [9.783, 4.518, 21.916], [8.703, 7.518, 16.872], [1.38, 1.104, 22.609], [10.297, 8.049, 25.596], [9.684, 7.985, 21.797], [3.939, 4.551, 25.772], [3.712, 8.085, 22.174], [2.45, 7.228, 20.113], [3.319, 9.851, 23.941], [4.894, 7.528, 19.638], [6.559, 0.767, 16.375], [1.197, 2.843, 18.976], [5.852, 9.799, 23.368], [1.572, 1.049, 26.67], [9.922, 1.022, 21.935], [2.82, 6.68, 17.574], [10.601, 4.559, 15.484], [7.262, 7.858, 21.006], [2.611, 2.796, 25.821], [1.57, 8.043, 26.668], [3.917, 1.709, 15.667], [2.366, 9.739, 22.013], [3.682, 4.626, 22.029], [9.205, 9.43, 17.264], [5.832, 2.813, 23.39], [7.303, 2.642, 18.243], [9.934, 3.6, 18.072], [8.709, 9.818, 22.208], [6.853, 5.974, 12.815], [5.023, 10.194, 14.648], [6.182, 2.263, 20.584], [8.316, 4.214, 20.152], [3.09, 4.865, 17.291], [4.656, 1.297, 18.101], [8.845, 1.203, 19.936], [5.431, 5.55, 13.804], [3.199, 4.968, 15.607], [2.888, 2.483, 20.147], [5.777, 4.115, 14.565], [8.108, 9.993, 14.249], [1.154, 1.684, 15.157], [4.626, 4.638, 17.912], [2.387, 3.168, 17.282], [7.986, 5.268, 16.584], [9.314, 4.151, 16.495], [6.376, 8.378, 19.682], [4.888, 0.551, 16.452], [4.75, 9.331, 12.182], [8.39, 7.653, 15.091], [8.768, 2.697, 15.806], [7.73, 2.611, 19.851], [8.544, 2.698, 22.153], [5.281, 6.743, 14.954], [4.244, 9.464, 17.133], [10.885, 2.877, 20.9], [1.214, 4.564, 22.664]]}, "run_times": ["melt and quench of 2 cells with the learned potential PET-MAD, 64 runs (175 atoms): 2,248 to 10,662 s each on 4 vCPUs (AMD EPYC, Intel Xeon).", "r²SCAN relaxation, 127 runs (175 atoms): 218 to 2,602 s each on 16 vCPUs (AMD EPYC, Intel Xeon).", "HSE06 single point, 2 runs (175 atoms): 895 to 1,028 s each on 16 vCPUs (AMD EPYC)."]}